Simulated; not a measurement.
{"step": "SiH2Cl2* → SiHCl2* + H*", "covered_by": "CO*, 4 in the cell, or 3.0 a nm²", "face": "Mo₃Si(110)", "about": "Part of a network of reactions for the thermal atomic layer deposition of Mo3Si on itself. The slab was cut from the crystal at rev-vdW-DF2's lattice (a = 4.891 Å), and is 6.7 Å thick, with its lowest 44% of atoms held and Si outermost. In rev-vdW-DF2 it had the lowest surface energy of 15 endings of 5 low-index faces that aren't polar, each in its smallest cell, at chemical potentials midway between those of the film's equilibria with its two neighbouring solids. In rev-vdW-DF2's tests of this slab with Cl, CO and an adatom, a finer k-mesh than the energies' moved an energy of adsorption by up to 0.008 eV (0.5%), a wider cell (where the site was the same) by 0.005 eV (0.3%), and more held layers by 0.05 eV (3.1%), where the percentages are of those energies' mean size.", "method": "Plane-wave PAW DFT in our DFT code. rev-vdW-DF2 made the structures and vibrations, from starts that learned potentials proposed, and r²SCAN+rVV10, optB88-vdW and RPBE are single points on those structures. optB88-vdW is close kin to rev-vdW-DF2, so their agreement shows little. RPBE has no dispersion, so it binds large fragments too weakly, to the slab and to each other. A star marks what is adsorbed. Energies are electronic, with no zero-point energy unless they say so. PET-MAD ran with D3 dispersion. The slab is Mo48Si24, with its lowest 32 atoms held, in a cell of 1.35 nm² by 22.5 Å, with a dipole correction. Its k-mesh is 2×2 shifted for structures and 3×3 shifted for energies, which are extrapolated from a Gaussian smearing of 0.2 eV. Each energy had a search for lower electronic states. rev-vdW-DF2's also tested for a magnet, and the other methods have spin only where it found one. In a bond or a structure the slab's atoms are marked (s) and the layer's (l), and z is from the slab's highest atom under the layer alone. Atoms count as bonded within 1.22 times the sum of their covalent radii plus 0.1 Å, and hollows of different stacking aren't told apart. Wavenumbers are with the slab held still, so by the reduced mass the stretch of a bond to one of its atoms is too low, by up to about half where that atom is much the lighter. The layer is held still too, so the stretch of a heavy atom's bond to one of its light atoms can be several times too low. The layer's copies are spectators, and whatever the equation names is added to them. Every structure has that same count, which stay whole on the slab but are arranged anew, and its energy is taken against the layer alone, as its own search arranged it, which needn't be the lowest way. What is added can squeeze the spectators into the rest of a small cell, which can cost more than on a wide face at this coverage. Only a metal atom that is added, bare or in a complex, may bond to spectators, and not if one of its ligands is their like. Any other bond to one counts as another species, and so as another step. Whether such a layer would form, or last at a process's temperature, isn't tested here. Each reactant and product is at its lowest found, in a cell of its own with the whole layer. But SiH2Cl2* was sought by landing the free molecule, so a lower form may lie behind a barrier. A path may pass through such a form, and the values still count from the given one.", "the_layer_alone_in_rev-vdW-DF2": {"copies_by_their_bonds": {"C to 1 Mo": 4}}, "search": "The learned potential PET-MAD began 18 scans and 40 guesses with the bonds half made, tried tops in 64 further arrangements of the spectators, and refined the lowest. DFT tried 3 of its lowest paths, and a lower one may exist. Moves between sites, of the spectators too, are taken to be faster than the step.", "known_errors": ["Against 15 barriers of small molecules on Ru, Rh, Ir and NiAl, derived from measurements (three are those of functionals that match molecular beams, one of them RPBE), the mean absolute error was 0.41 eV (46% of the mean size) in rev-vdW-DF2, 0.50 (55%) in r²SCAN+rVV10, 0.35 (39%) in optB88-vdW and 0.16 (18%) in RPBE. On average rev-vdW-DF2 put the 7 from the gas 0.56 eV (77%) too low, the 5 splittings on the surface 0.29 eV (31%) too low and the 3 recombinations 0.28 eV (22%) too high. In rev-vdW-DF2, 29 differences between them of over 0.2 eV (0.87 on average) were 58% off, and 86% had the right sign. So rev-vdW-DF2 missed our pass mark (0.2 eV and 25%, with differences under 50% off and 85% right in sign). RPBE met it. Trends between faces are barely tested. No measured case had a halogen, a precursor or a large ligand, or was on Mo or a silicide.", "That check is of clean faces. Among spectators only two values were checked, water's binding among O on Ru and CO's barrier to burning among O on Rh (with 0.44 of a layer, against the measured 0.5), and the mean absolute error was 0.18 eV (20% of the mean size) in rev-vdW-DF2, 0.33 (37%) in r²SCAN+rVV10, 0.18 (21%) in optB88-vdW and 0.27 (30%) in RPBE. These are too few for a pass.", "A lower arrangement may exist. A fragment that is no step's reactant has seldom had such a start.", "Of 161 random states and tops on covered faces, a search twice as long from another seed found one lower by over 0.1 eV for 29 (18%), by 1.12 eV at most, and only a higher one for 25. It found one for 1 of the 2 that had none.", "In 14 random cases with no spin in the narrower cells, VASP's r²SCAN+rVV10 gave the saddles' heights over their two ends within 0.008 eV of this program's on average (1.0% of their mean size), and 0.04 eV at worst."], "outcome": "The top is a saddle that was converged on DFT's forces, with a negative curvature along its mode. DFT relaxations from its two sides gave the structures before and after it. Those could stop at 0.05 eV/Å, so either may be a shelf and no true minimum.", "top_above_the_reactants_eV": {"covered": {"rev-vdW-DF2": 0.12, "r²SCAN+rVV10": 0.14, "optB88-vdW": 0.12, "RPBE": 0.19, "range": "0.07 eV, 49% of their mean size (0.02 eV without RPBE)"}, "clean": {"rev-vdW-DF2": 0.15, "r²SCAN+rVV10": 0.19, "optB88-vdW": 0.15, "RPBE": 0.14}}, "top_above_the_free_molecule_eV": {"covered": {"rev-vdW-DF2": -1.34, "r²SCAN+rVV10": -1.42, "optB88-vdW": -1.23, "RPBE": -0.45, "range": "0.97 eV, 87% of their mean size (0.19 eV without RPBE)", "signs": "agree"}, "clean": {"rev-vdW-DF2": -1.41, "r²SCAN+rVV10": -1.48, "optB88-vdW": -1.29, "RPBE": -0.62}}, "top_above_the_products_eV": {"covered": {"rev-vdW-DF2": -0.01, "r²SCAN+rVV10": -0.05, "optB88-vdW": -0.02, "RPBE": 0.0, "range": "0.05 eV, of values near zero (0.04 eV without RPBE)"}, "clean": {"rev-vdW-DF2": -0.06, "r²SCAN+rVV10": -0.09, "optB88-vdW": -0.07, "RPBE": -0.09}}, "reaction_energy_eV": {"covered": {"rev-vdW-DF2": 0.13, "r²SCAN+rVV10": 0.19, "optB88-vdW": 0.14, "RPBE": 0.19, "range": "0.06 eV, 37% of their mean size (0.06 eV without RPBE)", "signs": "agree"}, "clean": {"rev-vdW-DF2": 0.22, "r²SCAN+rVV10": 0.29, "optB88-vdW": 0.22, "RPBE": 0.24}}, "rise_of_the_top_from_the_clean_face_eV": {"rev-vdW-DF2": 0.07, "r²SCAN+rVV10": 0.06, "optB88-vdW": 0.06, "RPBE": 0.17, "range": "0.11 eV, of values near zero (0.01 eV without RPBE)", "signs": "agree"}, "entrance": "PET-MAD pressed the molecule through the layer onto the slab and lifted it off in several ways, and DFT relaxed only the highest point of the lowest one or two, with the height of its centre held and springs that keep its bonds from stretching far, which can raise it. A point whose layer then moved by over 0.8 Å is passed over, so the easiest way in may be lower. It lay 3.6 Å from the slab, and at -0.30 eV against the free molecule in rev-vdW-DF2. So no clear barrier over the gas was seen, but the potential may hide one further in.", "rates": {"about": "By transition-state theory, at kT/h over the highest in free energy of the top and the two sides, with no tunnelling, diffusion or count of equivalent paths. Where two fragments meet, a constant is per site, and is to be multiplied by both coverages. The adsorbate's atoms vibrate harmonically on a rigid slab, with imaginary modes and those under 50 cm⁻¹ raised to that, which understates the entropy of what is loosely bound. They leave out the layer's own vibrations and the entropy of its arrangements.", "°C": [200, 300, 400], "forward": {"rev-vdW-DF2_zero_point_change_to_the_top_eV": -0.07, "rev-vdW-DF2_prefactor_over_the_top_at_300_°C_per_s": "9.1e+12", "log10_rate_constant_per_s": {"rev-vdW-DF2": [11.8, 12.1, 12.3], "r²SCAN+rVV10": [11.1, 11.5, 11.8], "optB88-vdW": [11.7, 12.0, 12.2], "RPBE": [11.1, 11.5, 11.8], "range": [0.7, 0.6, 0.5], "range_without_RPBE": [0.7, 0.6, 0.5]}}, "backward": "In every method its free energy only falls, so it's at the theory's ceiling of kT/h, about 1e13 per s.", "from_the_gas": {"about": "Of an ideal gas that is trapped at every collision, and then either leaves or takes this step, on 15 sites a nm². It assumes a free way to where the path begins, which may be a ready hole in the layer, so the real chance may be orders of magnitude lower.", "collisions_per_site_and_s_at_10_Pa": [8000.0, 7300.0, 6700.0], "log10_chance_per_collision_if_the_way_in_is_free": {"rev-vdW-DF2": [0.0, 0.0, 0.0], "r²SCAN+rVV10": [0.0, 0.0, 0.0], "optB88-vdW": [0.0, 0.0, 0.0], "RPBE": [-0.1, -0.4, -0.7], "range": [0.1, 0.4, 0.7], "range_without_RPBE": [0.0, 0.0, 0.0]}}}, "in_rev-vdW-DF2": {"apart": {"SiH2Cl2*": "Si to 2 Mo and 2 Si; H to 1 Mo (×2)", "SiHCl2*": "Si to 2 Mo and 2 Si; H to 1 Mo", "H*": "H to 3 Mo"}, "along_the_path": {"before": {"eV_against_the_top_on_the_structures_mesh": -0.12, "parting_Si2–H4_Å": 1.71, "bonded": "Si to 2 Mo and 2 Si; H to 1 Mo (×2)"}, "top": {"eV_against_the_top_on_the_structures_mesh": 0.0, "parting_Si2–H4_Å": 2.23, "bonded": "Si to 2 Mo and 2 Si; H to 1 Mo (×2)"}, "after": {"eV_against_the_top_on_the_structures_mesh": -0.02, "parting_Si2–H4_Å": 2.57, "bonded": "Si to 2 Mo and 2 Si; H to 1 Mo; H to 1 Mo and 1 Si"}}, "at_the_top": {"bonds_to_the_slab_Å": {"Si2–Mo(s)": [2.48, 2.73], "Si2–Si(s)": [2.71, 2.77], "H3–Mo(s)": [1.86], "H4–Mo(s)": [1.79]}, "own_bonds_Å": {"Cl1–Si2": 2.1, "Si2–H3": 1.68, "Si2–Cl5": 2.11}, "bader_charge_e": -0.57, "bader_charges_e": {"Cl1": -0.71, "Si2": 1.68, "H3": -0.55, "H4": -0.29, "Cl5": -0.71}, "work_function_eV": {"the_layer_alone": 5.27, "with_it": 5.46}, "wavenumbers_cm-1": "476i 48 71 88 135 140 227 264 469 492 537 664 1260 1420 1585", "to_the_nearest_spectators_Å": ["Cl1–O(l) 3.23", "Cl5–O(l) 4.55", "Cl1–O(l) 4.61"], "structure_Å": "Cl1 0.00 0.00 3.09; Si2 1.42 0.60 1.67; H3 0.84 2.16 1.42; H4 2.23 -1.41 1.16; Cl5 3.00 1.13 2.97; Mo(s) 1.71 -0.71 -0.41; Mo(s) 0.91 2.27 -0.43; Si(s) -0.71 0.09 -0.04; Si(s) 3.33 1.41 -0.07; O(l) -2.38 2.16 2.75; O(l) 5.63 4.84 2.73; O(l) -3.21 -3.29 2.76"}}, "notes": ["Where a top lies below the reactants or the products, the barrier is only the rise to the higher of those."], "doubts": ["Some of these results are doubtful; see the notes after them."], "notes_on_the_results": {"doubts": ["In rev-vdW-DF2 1 of 6 starts of SiH2Cl2* didn't stay as they were. The lowest of those became SiHCl2* + H*, 0.28 eV above the given state, which may be short-lived.", "On PET-MAD 13 of 56 starts of SiH2Cl2* broke up, so it may split where it reaches the slab, as most of those starts put it in a ready hole in the layer. Its state is only the lowest that stayed whole.", "In rev-vdW-DF2 2 of 3 starts of SiH2Cl2* on the clean face didn't stay as they were. The lowest of those became SiHCl2* + H*, 0.31 eV above the given state, which may be short-lived."]}, "run_times": ["a search for a fragment's layers with the learned potential PET-MAD (112 atoms): 2,717 s on 16 vCPUs (AMD EPYC).", "anneals by molecular dynamics, and relaxations with a learned potential, and not DFT (80 atoms): 145 s on one shared H100.", "relaxations with a learned potential, and not DFT (80 atoms): 2 s on one shared H100.", "rev-vdW-DF2 relaxation of a slab in our DFT code, 4 runs (80 atoms): 59 to 157 s each on 16 vCPUs (AMD EPYC).", "rev-vdW-DF2 single point on a slab in our DFT code, with a search for lower electronic states, 3 runs (80 to 85 atoms): 21 to 348 s each on 16 vCPUs (AMD EPYC).", "a search for a fragment's poses with the learned potential PET-MAD (77 atoms): 263 s on 16 vCPUs (AMD EPYC).", "a search for a step's saddles with the learned potential PET-MAD, 2 runs (77 to 85 atoms): 281 to 557 s each on 16 vCPUs (AMD EPYC).", "a search for a fragment's poses among spectators with the learned potential PET-MAD (85 atoms): 666 s on 16 vCPUs (Intel Xeon).", "rev-vdW-DF2 search for a saddle and its ends in our DFT code, with the learned potential PET-MAD choosing the steps (85 atoms): 968 s on 16 vCPUs (Intel Xeon).", "r²SCAN+rVV10 single point on a slab in our DFT code, with a search for lower electronic states, 2 runs (80 to 85 atoms): 187 to 473 s each on 16 vCPUs (AMD EPYC, Intel Xeon).", "optB88-vdW single point on a slab in our DFT code, with a search for lower electronic states, 2 runs (80 to 85 atoms): 45 to 62 s each on 16 vCPUs (AMD EPYC).", "RPBE single point on a slab in our DFT code, with a search for lower electronic states, 2 runs (80 to 85 atoms): 64 to 84 s each on 16 vCPUs (AMD EPYC, Intel Xeon).", "rev-vdW-DF2 force constants of an adsorbate by finite differences in our DFT code (85 atoms): 484 s on 16 vCPUs (AMD EPYC)."]}